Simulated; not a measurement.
{"formula": "CsCaPdF6", "space_group": "Imma", "property": "electric field gradients and quadrupole couplings", "method": {"name": "r²SCAN", "program": "dft", "known_error": "In our tests on 74 crystals, none a known magnet or with a U, 83 quadrupole couplings lay typically 10% from the measured ones, but small ones can be far off, and in four salts with nearly degenerate d orbitals Fe's Mössbauer splittings were mostly 1.6 to 3 times too large."}, "notes": ["The gradients are for atoms at rest. Vzz is the tensor's principal value of largest size. A coupling is the size of eQVzz/h, for the isotope's tabulated quadrupole moment Q (Stone, IAEA, INDC(NDS)-0833, 2021). A site's number counts its element's sites in the structure's order.", "The gradients are those of the magnetic state, whose order, uneven filling of the orbitals or slight distortion can give a site a gradient or an asymmetry that the structure's symmetry forbids. Where it makes a site's atoms differ, the largest is given. An NQR line leaves out the hyperfine field of that order, which would split it.", "The remaining notes are on the crystal's structure and ground state.", "r²SCAN can choose the wrong magnetic order, or give one to a crystal that really has none."], "caution": "The crystal's structure or ground state is in some doubt; see the notes after the results.", "structure": {"cell": {"a": 7.6, "b": 8.004, "c": 10.204}, "sites": [["Cs", "4e", 0, 0.25, 0.6491], ["Ca", "4c", 0.25, 0.25, 0.25], ["Pd", "4a", 0, 0, 0], ["F", "4e", 0, 0.25, 0.3584], ["F", "4e", 0, 0.25, 1.0728], ["F", "16j", 0.1827, -0.0125, 0.1349]], "relaxed_in": "r²SCAN", "starting_structure": "a calculated one from the Alexandria database"}, "values": {"sites": {"Cs": {"Vzz_1e21_V_per_m2": -0.63, "asymmetry": 0.65, "isotope": "133Cs", "quadrupole_coupling_size_MHz": 0.052, "highest_NQR_line_MHz": 0.011}, "Ca": {"Vzz_1e21_V_per_m2": -5.27, "asymmetry": 0.47, "Vzz_axis": "towards a neighbouring F", "isotope": "43Ca", "quadrupole_coupling_size_MHz": 5.2, "highest_NQR_line_MHz": 1.09}, "Pd": {"Vzz_1e21_V_per_m2": null}, "F1": {"Vzz_1e21_V_per_m2": 0.99, "asymmetry": 0.19}, "F2": {"Vzz_1e21_V_per_m2": 11.4, "asymmetry": 0.28}, "F3": {"Vzz_1e21_V_per_m2": 16.4, "asymmetry": 0.14}}}, "ground_state": {"method": "r²SCAN", "program": "dft", "energy_above_hull_meV_per_atom": 53, "magnetic_order": "antiferromagnetic"}, "notes_on_the_results": {"notes": ["In 10²¹ V/m², Vzz comes out as −13.4 (asymmetry 0.01) at Pd. That isn't given as a value, since it's what is left of large parts that cancel, on which our codes have disagreed.", "The remaining notes are on the crystal's structure and ground state.", "The crystal's relaxation moved far from the starting structure.", "Without a U, the gap in r²SCAN of a compound with moments on an open d shell can be several times too narrow."]}, "run_times": {"this_property": ["r²SCAN single point with electric field gradients (18 atoms, 5×5×5 k-mesh, spin-polarised): 39 s on 16 vCPUs (Intel Xeon)."]}}